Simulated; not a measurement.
{"series": "The residual resistivity of CoSi2 (fluorite) with Co on sites of Si", "what_changes": "their number", "about": "These values are gathered from the members' own records, and the series may have further members that aren't given here. A pair of members is compared in the methods that have both. The methods disagree on it if two put it in opposite orders, each by more than any stated margin, and it's otherwise too close to tell if one is within that margin. Signs are counted likewise. A percentage is null where the mean size is within the margin. Agreement between methods doesn't show that they're right.", "quantities": [{"quantity": "the residual resistivity, in µΩ·cm", "methods_and_checks": ["The Kubo–Greenwood formula on plane-wave DFT in VASP, with our own extrapolation from an added scattering rate η to none, in three random supercells of about 200 sites, with their atoms at rest after relaxations by a learned potential and then PBEsol. The cells' scatter leaves a value unsure by several per cent or more, in all the methods alike, so close members' order is unsure. We didn't calculate whether a crystal would hold so much disorder. We compared about 680 of our results with about 3 defects for each 100 sites, in PBEsol, with the dilute limit by another method and program, which they needn't match exactly. In hosts with ample carriers, about 530 defects with no spin gave a median of 0.99 times that limit, with four fifths between 0.78 and 1.22 times, and all between 0.3 and 2.5. Another 70 weak scatterers, whose limit is under 5 µΩ·cm, gave 0.8 to 2.3 times, and 34 that were run with spin 0.2 to 1.9. In semimetals and other hosts with few carriers, 46 gave 0.1 to 3.3 times. That leaves out the cases that we call unresolved and ten whose guests lay in another place, and no larger amount was compared. The functionals share these errors, so their spread is no bound on them. This method narrowly passed its lab check on crystals. r²SCAN (or PBEsol, for three with moments) was off by a factor of 1.32 on average, where our limit for passing is 1.35, against the measured residual resistivities of 21 crystals with 2 to 26% of vacancies or solutes. It gave 0.6 to 1.3 times the measured value, but 3.5 times for one nitride whose perfect crystal is unstable. It put in the right order all ten pairs that differ only in amount, and whose measured values differ by over 20%. None had interstitials or exchanged atoms, and none was of NiAl, TiN, Ru, Mo, Rh or Ir."], "members": [{"member": "2.9 for each 100 of all its sites, which is 4% of its Si sites", "note": "Its moments began parallel, and its electrons' spins never flip. Unaligned moments or spin–orbit coupling could raise the value. r²SCAN tends to overestimate metals' moments.", "PBEsol": 72.0, "r²SCAN": 57.9, "LDA": 76.9}, {"member": "5.8 for each 100 of all its sites, which is 9% of its Si sites", "note": "Its moments began parallel, and its electrons' spins never flip. Unaligned moments or spin–orbit coupling could raise the value. r²SCAN tends to overestimate metals' moments.", "PBEsol": 123.0, "r²SCAN": 101.0, "LDA": 123.0}, {"member": "12.1 for each 100 of all its sites, which is 18% of its Si sites", "note": "Its moments began parallel, and its electrons' spins never flip. Unaligned moments or spin–orbit coupling could raise the value. r²SCAN tends to overestimate metals' moments.", "PBEsol": 175.0, "r²SCAN": 151.0, "LDA": 177.0}], "agreement": {"margin": 2.0, "all methods": {"on_each_member's_sign": {"agree": 3, "disagree": 0}, "on_each_pair's_order": {"agree": 3, "disagree": 0}}, "r²SCAN against PBEsol": {"on_each_member's_sign": {"agree": 3, "disagree": 0}, "on_each_pair's_order": {"agree": 3, "disagree": 0}, "mean_difference": -20.0, "mean_absolute_difference_as_percent_of_the_mean_size": 16.2, "mean_absolute_difference_in_changes_between_members_as_percent_of_their_mean_size": 9.6}, "LDA against PBEsol": {"on_each_member's_sign": {"agree": 3, "disagree": 0}, "on_each_pair's_order": {"agree": 3, "disagree": 0}, "mean_difference": 2.3, "mean_absolute_difference_as_percent_of_the_mean_size": 1.9, "mean_absolute_difference_in_changes_between_members_as_percent_of_their_mean_size": 4.8}}}]}